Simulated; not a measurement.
{"property": "binding energies and charge levels of a defect pair", "host": "wurtzite AlN", "formula": "AlN", "space_group": "P6_3mc", "defect": "Ca on a site of Al next to Hf on a site of Al", "symbol": "Ca_Al–Hf_Al", "method": "The defects' values and the gaps are calculated by DFT, and not measured. The main ones are the hybrid HSE06's, with PBE0's and r²SCAN's beside them where those were obtained. The program is the DFT code, a plane-wave PAW code, at 420 eV, with one mean-value k-point in each supercell. In every functional the cell is held at r²SCAN's lattice, and the host's sites and the distances between them are r²SCAN's. At each charge r²SCAN relaxed many starts in the small cell (sites, bonds made or broken, spins and random moves), and the best of those in the main cell. HSE06 then relaxed the best few at the charges that might be stable, with further starts where a carrier might settle on one atom. PBE0, whose gap is wider, relaxed HSE06's lowest states again. Charged cells have Kumagai and Oba's correction (Phys. Rev. B 89, 195205), by our own code, with the static permittivity. Band edges are the perfect crystal's in the same functional, a hybrid's from a coarse mesh plus r²SCAN's change to a fine one, and they aren't shifted to the measured gap. As a check of the size, r²SCAN's lowest structures were relaxed again in the large cell. There is no spin–orbit coupling, dispersion term or vibrational energy. Each run's spin is collinear and fixed. Open shells with no net spin were tried only on dangling bonds in a covalent crystal, or where some moments had turned over by themselves. Holes on separate anions were mostly tried only with parallel spins, so their net spin is undecided.", "known_error": "Against 60 measured levels of pairs, most of them in Si and none a deep one in an oxide, this method's HSE06 missed by 0.09 eV on average and by at most 0.42, so close levels or spins may be in the wrong order, and 14 of the 60 came out metastable or at or beyond a band's edge. Against 18 measured binding energies HSE06 missed by 0.21 eV on average and by at most 0.74, nearly always binding too strongly. Other functionals' values weren't checked against measurements. Levels in wide-gap oxides and nitrides are probably less sure, since they move with the share of exact exchange. The large cell moved about 95% of r²SCAN's levels and bindings by 0.09 eV or less, though it tends to move a layered host's further. Searching 61 defects again, with three times the random moves, found a lower state in HSE06 for 5 of them, by 0.2 to 0.5 eV, and at 7 of 183 stable charges.", "definitions": "The two parts are nearest neighbours of their kinds of site, and an interstitial lies beside its partner or on an atom beside it. A binding energy is the separate parts' energy less the pair's, so it's positive where they attract. At a fixed charge the parts share it in the cheapest way that their counted states allow, which may leave a hole (h⁺) or an electron (e⁻) to the crystal. At a given Fermi level each has its own stable charge, and electrons come and go at that level. A neutral defect is the lowest of its neutral state and its charged ones with their carriers given to the crystal, at the band's edge or self-trapped. Each charge has the lowest sites, shape and spin that were found for it, so a level may join states on unlike sites. Levels are thermodynamic. Stable charges, structures and unlabelled values are HSE06's. A level at or just beyond an edge is of a localised state, and may lie inside the real gap, above all where HSE06's is too narrow. Another functional's values are for the same charges, from its own valence band, and may lie outside its own gap. They're left out where no such state was obtained in it, or its lowest isn't counted. A state isn't counted if a carrier has over 30% of its weight spread on the far half of the atoms, so shallow, hydrogen-like levels are missing, and such a donor or acceptor shows as charged across the gap. Nor is one in which the host breaks down at an extreme charge, by joining its anions with more holes than the parts bring or by further atoms leaving their sites, though most that have a milder charge's shape do count, as do most pairs with v_O at +2. Such states weren't searched in full. A state's energy is its cell's less the perfect cell's, with its electrons exchanged at the valence band's top and no reservoir for its atoms. Its nearest atoms are in Å from its middle. An atom's moment is the spin in its share of the cell, which can be a neighbour's dangling bond's. A small v is a vacancy.", "notes_with_values_in_HSE06_unless_they_name_another_method": ["Some of these results are doubtful; see the notes after them."], "band_gap_eV": {"HSE06": 5.6, "PBE0": 6.32, "r2SCAN": 4.88}, "binding_energies": {"at_fixed_charge": [{"reaction": "Ca_Al(+1) + Hf_Al(+1) → Ca_Al–Hf_Al(+2)", "binding_eV": {"HSE06": -0.09, "PBE0": -0.09, "r2SCAN": -0.12, "r2SCAN_in_the_large_cell": -0.1}}, {"reaction": "Ca_Al(0) + Hf_Al(+1) → Ca_Al–Hf_Al(+1)", "binding_eV": {"HSE06": 0.21, "PBE0": 0.21, "r2SCAN": 0.22, "r2SCAN_in_the_large_cell": 0.26}}, {"reaction": "Ca_Al(-1) + Hf_Al(+1) → Ca_Al–Hf_Al(0)", "binding_eV": {"HSE06": 0.61, "PBE0": 0.61, "r2SCAN": 0.61, "r2SCAN_in_the_large_cell": 0.63}}, {"reaction": "Ca_Al(-1) + Hf_Al(0) → Ca_Al–Hf_Al(-1)", "binding_eV": {"HSE06": 0.21, "PBE0": 0.21, "r2SCAN": 0.21, "r2SCAN_in_the_large_cell": 0.25}}], "by_fermi_level_in_HSE06": [{"fermi_level": "the valence band's top", "reaction": "Ca_Al(+1) + Hf_Al(+1) → Ca_Al–Hf_Al(+2)", "binding_eV": {"HSE06": -0.09}}, {"fermi_level": "mid-gap", "reaction": "Ca_Al(-1) + Hf_Al(+1) → Ca_Al–Hf_Al(0)", "binding_eV": {"HSE06": 0.61}}, {"fermi_level": "the conduction band's bottom", "reaction": "Ca_Al(-1) + Hf_Al(-1) → Ca_Al–Hf_Al(-1) + e⁻", "binding_eV": {"HSE06": 0.06}}], "between_neutral_defects_in_HSE06": {"binding_eV": {"HSE06": 4.52}, "with_their_carriers_in_the_crystal": []}, "further_apart_in_r2SCAN": {"charge": 0, "about": "Some pairings beyond nearest neighbours, on the nearest pair's kinds of site, each relaxed once at its spin, with no search. A negative energy means that it's bound more strongly.", "pairings": [{"sites_apart_Å": 4.37, "energy_above_the_nearest_pair_eV": {"r2SCAN": 0.2}}, {"sites_apart_Å": 4.37, "energy_above_the_nearest_pair_eV": {"r2SCAN": 0.21}}]}}, "stable_charges_in_HSE06": [2, 1, 0, -1], "charge_transition_levels": [{"transition": "(+2/+1)", "above_valence_band_eV": {"HSE06": 0.16, "PBE0": 0.54, "r2SCAN": -0.3, "r2SCAN_in_the_large_cell": -0.3}, "below_conduction_band_in_HSE06_eV": 5.44}, {"transition": "(+1/0)", "above_valence_band_eV": {"HSE06": 0.63, "PBE0": 1.0, "r2SCAN": 0.21, "r2SCAN_in_the_large_cell": 0.2}, "below_conduction_band_in_HSE06_eV": 4.97}, {"transition": "(0/-1)", "above_valence_band_eV": {"HSE06": 5.34, "PBE0": 5.72, "r2SCAN": 4.73, "r2SCAN_in_the_large_cell": 4.72}, "below_conduction_band_in_HSE06_eV": 0.26}], "levels_at_or_just_beyond_an_edge_in_HSE06": [{"transition": "(-1/-2)", "above_valence_band_eV": {"HSE06": 5.91, "r2SCAN": 5.34}, "below_conduction_band_in_HSE06_eV": -0.31}], "parts_alone": {"Ca_Al": {"stable_charges_in_HSE06": [1, 0, -1], "charge_transition_levels": [{"transition": "(+1/0)", "above_valence_band_eV": {"HSE06": 0.46, "PBE0": 0.83, "r2SCAN": 0.04, "r2SCAN_in_the_large_cell": 0.06}, "below_conduction_band_in_HSE06_eV": 5.14}, {"transition": "(0/-1)", "above_valence_band_eV": {"HSE06": 1.03, "PBE0": 1.4, "r2SCAN": 0.59, "r2SCAN_in_the_large_cell": 0.57}, "below_conduction_band_in_HSE06_eV": 4.57}]}, "Hf_Al": {"stable_charges_in_HSE06": [1, 0, -1], "charge_transition_levels": [{"transition": "(+1/0)", "above_valence_band_eV": {"HSE06": 4.94, "PBE0": 5.32, "r2SCAN": 4.33, "r2SCAN_in_the_large_cell": 4.34}, "below_conduction_band_in_HSE06_eV": 0.66}, {"transition": "(0/-1)", "above_valence_band_eV": {"HSE06": 5.45, "PBE0": 5.83, "r2SCAN": 4.87, "r2SCAN_in_the_large_cell": 4.87}, "below_conduction_band_in_HSE06_eV": 0.15}]}}, "states": [{"method": "HSE06", "charge": 3, "stable_for_fermi_levels_eV": null, "net_spin_μB": 1, "structure": "One Hf lies on a 4-fold site of Al, with 5 N at 2.01 to 2.85 Å. One Ca lies on a 4-fold site of Al, with 4 N at 2.20 to 2.25 Å. Those two atoms are 3.29 Å apart. Its largest moments, in μB, are 0.73 on N, -0.73 on N and 0.70 on N. With opposed moments it may be a broken-symmetry stand-in, in which case the true spin state and the gaps to other spins may differ.", "energy_eV": {"HSE06": -16460.498}, "of_which_Kumagai_Oba_correction_eV": 2.502}, {"method": "HSE06", "charge": 2, "stable_for_fermi_levels_eV": [0.0, 0.16], "net_spin_μB": 2, "structure": "One Ca lies on a 4-fold site of Al, with 5 N at 2.18 to 2.71 Å. One Hf lies on a 4-fold site of Al, with 4 N at 1.99 to 2.05 Å. Those two atoms are 3.30 Å apart. Its largest moments, in μB, are 0.75 on N, 0.75 on N and 0.11 on Ca.", "energy_eV": {"HSE06": -16461.072}, "of_which_Kumagai_Oba_correction_eV": 1.302, "nearest_atoms": ["Ca 0.85 -0.49 -1.33", "Hf -0.85 0.49 1.33", "N 0.84 -0.49 0.92", "N -2.53 -0.49 0.76", "N -0.83 2.44 0.77", "N -0.84 0.49 3.38", "N -1.02 0.59 -1.65", "N 2.64 0.69 -1.81", "N 0.72 -2.64 -1.82"], "next_state_found": {"method": "HSE06", "higher_by_eV": {"HSE06": 0.12}, "net_spin_μB": 2, "structure": "One Ca lies on a 4-fold site of Al, with 4 N at 2.16 to 2.25 Å. One Hf lies on a 4-fold site of Al, with 5 N at 2.00 to 2.85 Å. Those two atoms are 3.29 Å apart. Its largest moments, in μB, are 0.74 on N, 0.71 on N and 0.10 on Ca."}}, {"method": "HSE06", "charge": 1, "stable_for_fermi_levels_eV": [0.16, 0.63], "net_spin_μB": 1, "structure": "One Ca lies on a 4-fold site of Al, with 5 N at 2.15 to 2.76 Å. One Hf lies on a 4-fold site of Al, with 4 N at 1.98 to 2.05 Å. Those two atoms are 3.27 Å apart. Its largest moments, in μB, are 0.74 on N.", "energy_eV": {"HSE06": -16460.908}, "of_which_Kumagai_Oba_correction_eV": 0.469, "nearest_atoms": ["Ca 0.86 -0.46 -1.31", "Hf -0.86 0.46 1.31", "N 0.83 -0.51 0.95", "N -2.54 -0.54 0.74", "N -0.84 2.41 0.74", "N -0.85 0.46 3.36", "N 0.71 -2.55 -1.79", "N 2.66 0.67 -1.85", "N -1.04 0.57 -1.68"], "next_state_found": {"method": "HSE06", "higher_by_eV": {"HSE06": 0.04}, "net_spin_μB": 1, "structure": "One Ca lies on a 4-fold site of Al, with 4 N at 2.17 to 2.24 Å. One Hf lies on a 4-fold site of Al, with 5 N at 1.99 to 2.85 Å. Those two atoms are 3.28 Å apart. Its largest moments, in μB, are 0.71 on N."}}, {"method": "HSE06", "charge": 0, "stable_for_fermi_levels_eV": [0.63, 5.34], "net_spin_μB": 0, "structure": "One Ca lies on a 4-fold site of Al, with 4 N at 2.18 to 2.22 Å. One Hf lies on a 4-fold site of Al, with 5 N at 1.98 to 2.84 Å. Those two atoms are 3.24 Å apart.", "energy_eV": {"HSE06": -16460.278}, "of_which_Kumagai_Oba_correction_eV": 0, "nearest_atoms": ["Ca -0.81 -0.47 1.32", "Hf 0.81 0.47 -1.32", "N 1.02 0.59 0.64", "N 2.48 -0.54 -1.84", "N 0.77 2.43 -1.84", "N -0.92 -0.53 -1.76", "N -2.58 0.59 0.62", "N -0.78 -2.55 0.62", "N -0.78 -0.45 3.54"], "next_state_found": {"method": "HSE06", "higher_by_eV": {"HSE06": 0.08}, "net_spin_μB": 0, "structure": "One Ca lies on a 4-fold site of Al, with 5 N at 2.16 to 2.83 Å. One Hf lies on a 4-fold site of Al, with 4 N at 1.97 to 2.05 Å. Those two atoms are 3.23 Å apart."}}, {"method": "HSE06", "charge": -1, "stable_for_fermi_levels_eV": [5.34, 5.6], "net_spin_μB": 1, "structure": "One Ca lies on a 4-fold site of Al, with 4 N at 2.19 to 2.24 Å. One Hf lies on a 4-fold site of Al, with 5 N at 2.02 to 2.89 Å. Those two atoms are 3.11 Å apart. Its largest moments, in μB, are 0.31 on Hf.", "energy_eV": {"HSE06": -16454.936}, "of_which_Kumagai_Oba_correction_eV": -0.088, "nearest_atoms": ["Ca -0.78 -0.42 1.28", "Hf 0.78 0.42 -1.28", "N 1.03 0.73 0.70", "N 2.50 -0.46 -1.87", "N -1.03 -0.44 -1.82", "N 0.72 2.48 -1.80", "N -0.84 -2.52 0.66", "N -2.60 0.66 0.63", "N -0.81 -0.38 3.52"], "next_state_found": {"method": "HSE06", "higher_by_eV": {"HSE06": 0.04}, "net_spin_μB": 1, "structure": "One Ca lies on a 4-fold site of Al, with 5 N at 2.17 to 2.93 Å. One Hf lies on a 4-fold site of Al, with 4 N at 2.03 to 2.13 Å. Those two atoms are 3.18 Å apart. Its largest moments, in μB, are 0.35 on Hf."}}, {"method": "HSE06", "charge": -2, "stable_for_fermi_levels_eV": null, "net_spin_μB": 0, "structure": "One Ca lies on a 4-fold site of Al, with 4 N at 2.19 to 2.26 Å. One Hf lies on a 4-fold site of Al, with 5 N at 2.01 to 2.94 Å. Those two atoms are 3.05 Å apart.", "energy_eV": {"HSE06": -16449.028}, "of_which_Kumagai_Oba_correction_eV": 0.215}], "search": {"charges_tried": [-2, -1, 0, 1, 2, 3, 4], "r2SCAN_relaxations_in_the_small_cell": 375, "r2SCAN_relaxations_in_the_main_cell": 35, "HSE06_relaxations": 27}, "host_crystal": {"lattice": "relaxed in r²SCAN", "primitive_cell_Å": ["3.1066 0.0000 0.0000", "-1.5533 2.6904 0.0000", "0.0000 0.0000 4.9785"], "atoms_Å": ["Al 0.0000 1.7936 0.0010", "Al 1.5533 0.8968 2.4902", "N 0.0000 1.7936 1.9008", "N 1.5533 0.8968 4.3900"], "static_permittivity_in_r2SCAN_xx_yy_zz": [7.7, 7.7, 9.1], "supercells": {"small": {"atoms": 72, "nearest_image_Å": 9.6}, "main": {"atoms": 160, "nearest_image_Å": 12.4, "matrix": [[-4, 0, 0], [1, -2, 2], [2, 5, 0]], "k_point": [0.188, 0.145, 0.25]}, "large": {"atoms": 320, "nearest_image_Å": 15.9}}}, "notes_on_the_results": {"notes_with_values_in_HSE06_unless_they_name_another_method": ["Ca_Al–Hf_Al(-2) has another spin within 0.1 eV, so its spin is undecided.", "Hf_Al(-1) has another spin within 0.1 eV, so its spin is undecided."]}, "run_times": ["search of many r²SCAN relaxations, four at a time, in the small cell, 11 runs (72 atoms): 374 to 1,027 s each on 16 vCPUs (AMD EPYC, Intel Xeon).", "r²SCAN relaxation, in the main cell, 39 runs: 26 to 197 s each on 8 vCPUs (AMD EPYC).", "HSE06 band edges, in the primitive cell (4 atoms): 8 s on 32 vCPUs (AMD EPYC).", "r²SCAN band edges, in the primitive cell, 2 runs (4 atoms): 6 to 10 s each on 32 vCPUs (AMD EPYC).", "HSE06 relaxation, in the main cell, 28 runs: 5 to 12 s each on one H100.", "r²SCAN relaxation, in the large cell: 29 s on 32 vCPUs (AMD EPYC).", "r²SCAN relaxation, in the large cell, 4 runs: 5 to 7 s each on one H100.", "PBE0 relaxation, in the main cell, 5 runs: 4 to 7 s each on one H100.", "PBE0 band edges, in the primitive cell (4 atoms): 9 s on 32 vCPUs (AMD EPYC)."]}